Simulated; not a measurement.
{"formula": "H3PO4", "space_group": "P2_1/c", "property": "electric field gradients and quadrupole couplings", "method": {"name": "r²SCAN+rVV10", "program": "dft", "known_error": "In our tests on 74 crystals, 83 quadrupole couplings of various elements lay typically 10% from the measured ones, and within 25% four times in five, though small ones can be far off."}, "notes": ["The gradients are for atoms at rest. Vzz is the tensor's principal value of largest size. A coupling is the size of eQVzz/h, for the isotope's tabulated quadrupole moment Q (Stone, IAEA, INDC(NDS)-0833, 2021). A site's number counts its element's sites in the structure's order.", "Our tests had no ²H. Where water or a CH₃, NH₃ or NH₄ group turns, a measured coupling is an average, and can be far smaller.", "The remaining notes are on the crystal's structure and ground state.", "In a crystal of molecules, the gap in r²SCAN+rVV10 was typically 35 to 45% narrower than by G₀W₀ in our tests."], "caution": "Some of these results are doubtful; see the notes after them.", "structure": {"cell": {"a": 5.626, "b": 4.752, "c": 11.34, "beta": 94.64}, "sites": [["H", "4e", 0.0297, 0.1471, 0.3235], ["H", "4e", 0.226, 0.0607, 0.962], ["H", "4e", 0.355, 0.0174, 0.6731], ["P", "4e", 0.2936, 0.6857, 0.8628], ["O", "4e", 0.1841, 0.113, 0.3747], ["O", "4e", 0.2098, 0.6799, 0.2467], ["O", "4e", 0.2231, 0.6442, 0.4722], ["O", "4e", 0.4321, 0.155, 0.6196]], "relaxed_in": "r²SCAN+rVV10", "starting_structure": "a calculated one from the Materials Project"}, "values": {"sites": {"H1": {"Vzz_1e21_V_per_m2": 2.24, "asymmetry": 0.13, "isotope": "2H", "quadrupole_coupling_size_MHz": 0.155, "highest_NQR_line_MHz": 0.121}, "H2": {"Vzz_1e21_V_per_m2": 3.52, "asymmetry": 0.08, "isotope": "2H", "quadrupole_coupling_size_MHz": 0.243, "highest_NQR_line_MHz": 0.188}, "H3": {"Vzz_1e21_V_per_m2": 2.38, "asymmetry": 0.15, "isotope": "2H", "quadrupole_coupling_size_MHz": 0.165, "highest_NQR_line_MHz": 0.129}, "P": {"Vzz_1e21_V_per_m2": -1.79, "asymmetry": 0.49}, "O1": {"Vzz_1e21_V_per_m2": 11.3, "asymmetry": 0.83, "Vzz_axis": "at 37° to the line to its nearest atom, an H", "isotope": "17O", "quadrupole_coupling_size_MHz": 6.98, "highest_NQR_line_MHz": 1.9}, "O2": {"Vzz_1e21_V_per_m2": 8.73, "asymmetry": 0.41, "Vzz_axis": "towards a neighbouring P", "isotope": "17O", "quadrupole_coupling_size_MHz": 5.4, "highest_NQR_line_MHz": 1.57}, "O3": {"Vzz_1e21_V_per_m2": 12.7, "asymmetry": 0.77, "Vzz_axis": "at 31° to the line to its nearest atom, an H", "isotope": "17O", "quadrupole_coupling_size_MHz": 7.89, "highest_NQR_line_MHz": 2.17}, "O4": {"Vzz_1e21_V_per_m2": 11.5, "asymmetry": 0.73, "Vzz_axis": "at 34° to the line to its nearest atom, an H", "isotope": "17O", "quadrupole_coupling_size_MHz": 7.12, "highest_NQR_line_MHz": 1.97}}}, "ground_state": {"method": "r²SCAN+rVV10", "program": "dft", "energy_above_hull_meV_per_atom": 0, "magnetic_order": "none"}, "notes_on_the_results": {"notes": ["By Löwdin's projections, O1's p orbital along the axis of Vzz holds 1.48 electrons, and the two across it 1.80 each on average; O3's p orbital along the axis of Vzz holds 1.45 electrons, and the two across it 1.80 each on average; O4's p orbital along the axis of Vzz holds 1.47 electrons, and the two across it 1.80 each on average. These counts move charge from anions to cations, so they compare only between sites with like neighbours, and to about 0.03 electron. In our tests such counts followed large changes of a gradient, but not always those of about 10%.", "Where the asymmetry is near 1, Vzz's sign and axis say little."]}, "run_times": {"this_property": ["r²SCAN+rVV10 single point with electric field gradients (32 atoms, 128 k-points): 10 s on 16 vCPUs (AMD EPYC).", "r²SCAN+rVV10 single point (32 atoms, 128 k-points): 13 s on 16 vCPUs (AMD EPYC).", "Together these used 6.1 vCPU-minutes."]}}